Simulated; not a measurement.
{"material": "TiN(001) on BeO(10−10) (wurtzite structure)", "family": "metal films on oxides and halides", "design": {"metal": "TiN(001)", "substrate": "BeO(10-10)"}, "interface": "TiN(001) on BeO(10−10) (wurtzite structure)", "metal_structure": "rock salt", "model": "A clean film on a clean face, at 0 K. It is strained to a common cell with at least six of its atoms to a layer, and never to a smaller one or a multiple of that, even where the two lattices match, so it usually meets the face at many different sites. The work of adhesion is the work to part them, or twice the metal's surface energy if that is less. The contact angle follows from it by the Young–Dupré equation.", "method": "r²SCAN+rVV10 with PAW at 450 eV, in the DFT code. The learned potential PET-MAD searched for the face's reconstruction and the film's placing, and DFT relaxed the lowest that it found, with the ceramic's lower half held and the film's outer layers rigid. There is no dipole correction. Each material's crystal and surface energy, and an insulator's band edges, were calculated once beforehand, and aren't among this design's timed runs.", "check_against_measurements": {"summary": "The work of adhesion was compared with published wetting, mostly read at second hand (Harding 1970, Ogino 1973, Li 1992, Gladkikh 2015, and others). Nearly all is of liquid drops, whose works were divided by 0.78, the median ratio of the liquids' measured tensions to the calculated surface energies. On 46 pairs, changes were 0.73 J/m² off, against 0.84 for predicting none, but changes of substrate alone were no better than predicting none, and Fe, Co and Ni on silica came out about 1 J/m² too low. So the least change is supported only for a change of metal. A single contact angle, fitted to all pairs, does better, at 0.60. Pairs that reacted in the laboratory were left out, though some are allowed here, such as Ti on MgO. The angle was not scored, and the height and the barrier are unchecked. Three pairs that were found later, on Y₂O₃ and BaTiO₃, were missed by 0.4 to 0.6 J/m², and leave those figures nearly as they are. Only 16 of the listed crystals were compared, so the rest are unchecked, as are films of Sb, Bi and compounds.", "properties": {"work of adhesion": {"bar": "missed, with an error in a change of 0.73 J/m² where at most 0.45 was allowed, and 73% of signs right where 80% were needed", "least_change_taken_as_resolved": "0.8 J/m²"}}, "failed": {"a work of adhesion's change between two substrates": "an error in a change of 0.68 J/m², against a bar of 0.45 and 0.60 for predicting no change"}}, "warnings": ["The film is perfectly ordered, and none of its elements is let gather at a face. Its contact angle is only formal."], "caution": "Some of these results are doubtful; see the notes after them.", "work_of_adhesion_J_per_m2": 0.74, "work_to_part_J_per_m2": 0.74, "work_to_part_before_sides_relax_J_per_m2": 1.45, "work_to_part_by_PET_MAD_J_per_m2": 0.45, "given_back_as_sides_relax_J_per_m2": {"film": 0.25, "ceramic": 0.46}, "contact_angle_degrees": 126, "metal_surface_energy_J_per_m2": 1.78, "ceramic_surface_energy_mean_of_both_faces_J_per_m2": 1.71, "first_layer_above_highest_ceramic_atom_angstrom": 2.15, "first_layer_to_nearest_ceramic_atom": {"N–Be": {"least_angstrom": 1.84, "mean_angstrom": 2.77, "film_atoms": 4, "film_atoms_near_the_least": 1, "near_means_within_angstrom": 0.35}, "N–O": {"least_angstrom": 2.71, "mean_angstrom": 2.81, "film_atoms": 4, "film_atoms_near_the_least": 4, "near_means_within_angstrom": 0.35}, "Ti–Be": {"least_angstrom": 2.78, "mean_angstrom": 2.98, "film_atoms": 4, "film_atoms_near_the_least": 3, "near_means_within_angstrom": 0.35}, "Ti–O": {"least_angstrom": 2.23, "mean_angstrom": 2.87, "film_atoms": 4, "film_atoms_near_the_least": 1, "near_means_within_angstrom": 0.35}}, "in_the_top_angstrom_of_a_cell_of_the_bare_face": "2 O and 2 Be", "area_angstrom2": 35.2, "film_principal_strains": [0.0325, -0.0462], "angle_as_laid_between_film_shortest_in_plane_bond_and_face_shortest_repeat_degrees": 0.0, "k_mesh": [6, 3, 1], "electron_barrier_with_HSE06_edges_eV": 4.25, "ceramic_HSE06_gap_on_its_mesh_eV": 9.63, "barrier_range_over_the_middle_atoms_eV": 0.52, "barrier_definition": "The bulk's HSE06 conduction edge, lined up on the electrostatic potential at the slab's middle atoms, less the slab's r²SCAN+rVV10 Fermi level. The range is the span of those atoms' line-ups. That span is between single sites of a thin, relaxed slab, and isn't the mean's error. In 173 test designs the innermost atoms alone moved the mean by at most about 0.25 eV.", "bulk_HSE06_and_r2SCAN_edges_seconds_on_16_CPUs": 11, "structure_relaxed_by_PET_MAD": {"cell_angstrom": [[0.0, 4.362, 0.0], [-8.06, 0.0, 0.0], [0.0, 0.0, 27.536]], "elements": ["Be", "Be", "Be", "O", "O", "O", "Be", "Be", "Be", "O", "O", "O", "Be", "Be", "Be", "O", "O", "O", "Be", "Be", "Be", "O", "O", "O", "Be", "Be", "Be", "O", "O", "O", "Be", "Be", "Be", "O", "O", "O", "Be", "Be", "Be", "O", "O", "O", "Be", "Be", "Be", "O", "O", "O", "Ti", "Ti", "Ti", "Ti", "N", "N", "N", "N", "Ti", "Ti", "Ti", "Ti", "N", "N", "N", "N", "Ti", "Ti", "Ti", "Ti", "N", "N", "N", "N", "Ti", "Ti", "Ti", "Ti", "N", "N", "N", "N"], "positions_angstrom": [[-2.687, 3.52, 5.75], [-0.0, 3.52, 5.75], [-5.374, 3.52, 5.75], [-2.688, 2.053, 5.5], [-0.001, 2.053, 5.5], [-5.374, 2.053, 5.5], [-4.031, 1.495, 6.079], [-1.344, 1.495, 6.079], [-6.717, 1.495, 6.079], [-4.031, 4.211, 6.15], [-1.344, 4.211, 6.15], [-6.718, 4.211, 6.15], [-4.03, 0.046, 7.84], [-1.344, 0.046, 7.84], [-6.717, 0.046, 7.84], [-4.03, 1.653, 7.819], [-1.344, 1.653, 7.819], [-6.717, 1.653, 7.819], [-2.687, 2.186, 8.544], [-0.0, 2.186, 8.544], [-5.373, 2.186, 8.544], [-2.687, 3.834, 8.544], [-0.0, 3.834, 8.544], [-5.373, 3.834, 8.544], [-2.703, 0.005, 10.108], [0.016, 0.005, 10.109], [-5.374, 0.008, 10.13], [-2.705, 1.644, 10.153], [0.021, 1.644, 10.154], [-5.374, 1.643, 10.156], [-4.053, 2.217, 10.85], [-1.342, 2.221, 10.777], [-6.694, 2.217, 10.852], [-4.046, 3.828, 10.888], [-1.342, 3.832, 10.794], [-6.701, 3.828, 10.893], [-4.027, 3.69, 12.58], [-1.344, 3.692, 12.438], [-6.719, 3.69, 12.589], [-4.05, 2.046, 12.595], [-1.343, 2.057, 12.446], [-6.698, 2.045, 12.604], [-2.669, 1.367, 12.836], [-8.08, 1.367, 12.848], [-5.37, 1.447, 13.321], [-2.65, 4.259, 13.085], [-0.04, 4.256, 13.097], [-5.37, 4.221, 13.365], [-9.375, 4.007, 15.733], [-7.374, 6.19, 15.819], [-13.408, 4.007, 15.589], [-11.379, 6.189, 15.818], [-7.352, 4.001, 15.72], [-13.407, 6.19, 15.414], [-11.4, 4.001, 15.718], [-9.376, 6.187, 15.572], [-9.378, 6.189, 17.8], [-7.344, 4.005, 17.807], [-13.408, 6.188, 17.774], [-11.411, 4.004, 17.806], [-9.376, 4.007, 17.768], [-7.36, 6.186, 17.799], [-13.406, 4.006, 17.752], [-11.394, 6.186, 17.798], [-9.375, 4.008, 19.923], [-7.36, 6.189, 19.923], [-13.405, 4.008, 19.923], [-11.39, 6.189, 19.923], [-7.36, 4.008, 19.923], [-13.405, 6.189, 19.923], [-11.39, 4.008, 19.923], [-9.375, 6.189, 19.923], [-9.375, 6.189, 22.036], [-7.36, 4.008, 22.036], [-13.405, 6.189, 22.036], [-11.39, 4.008, 22.036], [-9.375, 4.008, 22.036], [-7.36, 6.189, 22.036], [-13.405, 4.008, 22.036], [-11.39, 6.189, 22.036]]}, "structure_relaxed_by_DFT": {"cell_angstrom": [[0.0, 4.362, 0.0], [-8.06, 0.0, 0.0], [0.0, 0.0, 27.536]], "elements": ["Be", "Be", "Be", "O", "O", "O", "Be", "Be", "Be", "O", "O", "O", "Be", "Be", "Be", "O", "O", "O", "Be", "Be", "Be", "O", "O", "O", "Be", "Be", "Be", "O", "O", "O", "Be", "Be", "Be", "O", "O", "O", "Be", "Be", "Be", "O", "O", "O", "Be", "Be", "Be", "O", "O", "O", "Ti", "Ti", "Ti", "Ti", "N", "N", "N", "N", "Ti", "Ti", "Ti", "Ti", "N", "N", "N", "N", "Ti", "Ti", "Ti", "Ti", "N", "N", "N", "N", "Ti", "Ti", "Ti", "Ti", "N", "N", "N", "N"], "positions_angstrom": [[-2.687, 3.52, 5.75], [-0.0, 3.52, 5.75], [-5.374, 3.52, 5.75], [-2.688, 2.053, 5.5], [-0.001, 2.053, 5.5], [-5.374, 2.053, 5.5], [-4.031, 1.495, 6.079], [-1.344, 1.495, 6.079], [-6.717, 1.495, 6.079], [-4.031, 4.211, 6.15], [-1.344, 4.211, 6.15], [-6.718, 4.211, 6.15], [-4.03, 0.046, 7.84], [-1.344, 0.046, 7.84], [-6.717, 0.046, 7.84], [-4.03, 1.653, 7.819], [-1.344, 1.653, 7.819], [-6.717, 1.653, 7.819], [-2.687, 2.186, 8.544], [-0.0, 2.186, 8.544], [-5.373, 2.186, 8.544], [-2.687, 3.834, 8.544], [-0.0, 3.834, 8.544], [-5.373, 3.834, 8.544], [-2.706, 0.006, 10.128], [0.02, 0.006, 10.13], [-5.375, 0.008, 10.154], [-2.708, 1.648, 10.136], [0.022, 1.648, 10.137], [-5.376, 1.646, 10.148], [-4.057, 2.207, 10.878], [-1.343, 2.217, 10.777], [-6.693, 2.206, 10.884], [-4.046, 3.827, 10.871], [-1.343, 3.833, 10.777], [-6.703, 3.826, 10.878], [-4.034, 3.695, 12.598], [-1.344, 3.69, 12.445], [-6.714, 3.695, 12.61], [-4.038, 2.049, 12.591], [-1.344, 2.056, 12.416], [-6.712, 2.048, 12.605], [-2.662, 1.376, 12.852], [-8.09, 1.378, 12.873], [-5.368, 1.47, 13.43], [-2.648, 4.264, 13.061], [-0.043, 4.262, 13.077], [-5.37, 4.231, 13.313], [-9.373, 4.025, 15.622], [-7.367, 6.208, 15.711], [-13.406, 4.007, 15.533], [-11.383, 6.207, 15.709], [-7.351, 4.008, 15.669], [-13.407, 6.193, 15.236], [-11.399, 4.008, 15.667], [-9.374, 6.201, 15.463], [-9.375, 6.196, 17.669], [-7.343, 4.013, 17.734], [-13.405, 6.192, 17.673], [-11.407, 4.013, 17.733], [-9.375, 4.014, 17.673], [-7.361, 6.196, 17.698], [-13.405, 4.011, 17.678], [-11.39, 6.196, 17.697], [-9.375, 4.012, 19.834], [-7.36, 6.193, 19.834], [-13.405, 4.012, 19.834], [-11.39, 6.193, 19.834], [-7.36, 4.012, 19.834], [-13.406, 6.193, 19.834], [-11.39, 4.012, 19.834], [-9.375, 6.193, 19.834], [-9.375, 6.193, 21.947], [-7.36, 4.012, 21.947], [-13.405, 6.193, 21.947], [-11.39, 4.012, 21.947], [-9.375, 4.012, 21.947], [-7.36, 6.193, 21.947], [-13.405, 4.012, 21.947], [-11.39, 6.193, 21.947]]}, "notes_on_the_results": {"warnings": ["The ceramic's top, from which the height is taken, is at its highest Be, and 0.26 Å above the bare face's. Of the atoms in its outer 1 Å, 1 of 6 Be has risen by 0.51 Å, 1 of 6 O has risen by 0.15 Å, 1 of 6 Be has sunk by 0.16 Å and 2 of 6 O have sunk by 0.11 Å. The rest have kept their heights within 0.1 Å."]}, "run_times": ["search of a film's placings with PET-MAD (80 atoms): 46 s on 16 vCPUs (Intel Xeon).", "r²SCAN+rVV10 relaxation of a slab, 5 runs (32 to 80 atoms): 24 to 122 s each on 16 vCPUs (AMD EPYC, Intel Xeon).", "r²SCAN+rVV10 levels of a slab (80 atoms): 32 s on 16 vCPUs (Intel Xeon)."]}